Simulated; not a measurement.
{"formula": "Sr2Mn(BO3)2", "space_group": "C2/m", "property": "magnetic ordering temperature, exchange couplings and magnons", "method": {"name": "r²SCAN+U (U = 1.7 eV on Mn) fit to collinear orders' energies, with a classical Monte Carlo", "program": "The DFT code and UppASD 6.0.2", "known_error": "On oxides and fluorides with a U it was mostly too low, and came within a quarter of the measured ordering temperature for 7 of 9 in our first test but only 1 of 11 in a second, where it gave 0.1 to 2 times the measured one, and it was far too high for a ferromagnetic iodide."}, "notes": ["These values belong to the calculated collinear order, which may well not be the real one, and another order would have others.", "The couplings are from the energies of collinear orders, with the relaxed crystal held. 10 runs were made, in cells of up to 22 atoms. The k-meshes have 36 to 48 points.", "They are fitted to E = −Σ J e·e over pairs of unit vectors, so a positive J favours parallel spins. There are 5 couplings, out to 8.1 Å, which take in those of longer bonds. They have as many terms as there are energies, so nothing tests the fit.", "The model leaves out anisotropy, which can hold a collinear order against a small gain.", "The Curie–Weiss temperature is much rougher than an ordering temperature, and can have the wrong sign where couplings compete.", "A coupling's neighbours are the number of such pairs that an atom of its first site has, on average.", "With the same couplings, quantum spins S would have mean-field and Curie–Weiss temperatures (S + 1)/S times as large as these classical ones.", "With a U the couplings and magnons may still be too strong. Classical spins order too low, which can hide that in the temperature.", "The remaining notes are on the crystal's structure and ground state.", "In our tests on oxides of divalent Mn or Ni, the gap in r²SCAN with a U was mostly too narrow, by up to 1.8 eV.", "r²SCAN+U can choose the wrong magnetic order, or give one to a crystal that really has none."], "caution": "Some of these results are doubtful; see the notes after them.", "values": {"neel_temperature_K": null, "mean_field_temperature_K": 19, "curie_weiss_temperature_K": -25, "model_keeps_the_order": false, "magnon_bandwidth_meV": null, "mean_spins_with_what_they_induce_μB": {"Mn": 5.0}, "chief_couplings": [{"pair": "Mn–Mn", "distance_Å": 5.19, "neighbours": 2, "spins": "opposed", "J_meV": -2.16}, {"pair": "Mn–Mn", "distance_Å": 5.27, "neighbours": 4, "spins": "half opposed", "J_meV": -0.34}, {"pair": "Mn–Mn", "distance_Å": 6.23, "neighbours": 2, "spins": "opposed", "J_meV": -0.35}, {"pair": "Mn–Mn", "distance_Å": 6.25, "neighbours": 4, "spins": "half opposed", "J_meV": -0.04}, {"pair": "Mn–Mn", "distance_Å": 8.11, "neighbours": 4, "spins": "parallel", "J_meV": 0.0}]}, "structure": {"cell": {"a": 9.175, "b": 5.186, "c": 6.234, "beta": 118.79}, "sites": [["Sr", "4i", 0.2074, 0, 0.6875], ["Mn", "2a", 0, 0, 0], ["B", "4i", 0.4449, 0, 0.2434], ["O", "4i", 0.2765, 0, 0.1573], ["O", "8j", 0.0322, 0.2708, 0.283]], "relaxed_in": "r²SCAN+U (U = 1.7 eV on Mn)", "starting_structure": "a calculated one from the Open Quantum Materials Database"}, "ground_state": {"method": "r²SCAN+U", "program": "dft", "energy_above_hull_meV_per_atom": 0, "magnetic_order": "antiferromagnetic"}, "notes_on_the_results": {"notes": ["All of one atom's couplings add up to: Mn +5.00 meV. In such a sum each counts as positive where it favours this order. In the model, parallel spins lie 5.8 meV per spin above this order, with the structure held.", "Cooled in UppASD, the model ends in a spiral or canted state, 0.01 meV per spin below this order. That gain is 0.5% of the cooled state's energy. In that state the Mn–Mn pairs at 5.27 Å that are parallel in this order have a mean cosine of +0.17, and the Mn–Mn pairs at 5.27 Å that are opposed in this order have a mean cosine of −0.34.", "In a classical Monte Carlo (UppASD) the cooled state orders at 5.8 K, against 19 K in mean field. Since that state isn't the collinear order that was calculated, only the mean-field figure, which is nearly the same for both, is given as a value. In one direction the order has next to no stiffness, so the Monte Carlo's figure depends much on the shape of the sample that was simulated, and isn't given as a value."]}, "run_times": {"this_property": ["r²SCAN+U single point, 4 runs (22 atoms, 48 k-points, spin-polarised): 8 to 14 s each on 16 vCPUs (AMD EPYC), summing to 46 s.", "r²SCAN+U single point, 6 runs (22 atoms, 36 k-points, spin-polarised): 13 to 19 s each on 4 vCPUs (AMD EPYC), summing to 97 s.", "UppASD, classical Heisenberg Monte Carlo temperature scan with the model's ground state and spin waves (2 spins and 16 couplings per cell, supercells of some thousands of spins): 37 s on 16 vCPUs (AMD EPYC).", "Together these used 29 vCPU-minutes."]}}